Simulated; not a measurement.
{"material": "amorphous As₃₄Ge₁₅Se₅₁", "nominal_atomic_percent": {"As": 34.0, "Ge": 15.0, "Se": 51.0}, "how_its_cells_were_made": "A learned potential (a NEP) cooled 6 melts of about 100 atoms (starting temperature 1200 K) at 0.7 K/ps, under 0.3 GPa, and another, PET-MAD, annealed them. VASP, in r²SCAN+rVV10 without spin, then relaxed each glass's atoms and volume at 0 K. The melts were cooled under a load, which was chosen to bring six trial glasses near their measured densities. So fast a quench leaves more disorder than a real glass has, and the composition may really crystallise or unmix.", "cell": "Number 1 of 6. One cell's values scatter about the glass's.", "atoms_in_the_cell": {"As": 34, "Ge": 15, "Se": 51}, "structure": {"method": "A learned potential's quench, last relaxed in r²SCAN+rVV10 by our DFT code.", "cubic_cell_side_angstrom": 14.195, "positions_angstrom": {"As": [[3.29, 5.85, 3.41], [10.79, 4.99, 8.48], [6.34, 11.82, 4.19], [2.06, 10.5, 12.78], [10.65, 7.82, 12.14], [7.0, 1.41, 3.42], [13.09, 4.39, 7.78], [12.8, 13.25, 3.43], [4.11, 5.89, 12.35], [4.16, 11.25, 13.84], [9.86, 0.21, 12.39], [4.66, 8.23, 13.0], [7.82, 5.64, 7.99], [3.47, 10.94, 6.18], [4.06, 2.89, 4.61], [5.38, 13.24, 7.9], [0.07, 8.42, 11.65], [6.45, 1.95, 7.29], [0.47, 1.55, 9.31], [1.57, 7.62, 3.15], [5.35, 0.92, 5.27], [8.88, 6.51, 2.7], [5.69, 13.86, 10.32], [11.75, 9.99, 12.66], [5.22, 6.86, 2.11], [1.52, 12.47, 1.67], [10.76, 4.71, 0.0], [3.39, 9.22, 11.12], [13.9, 6.75, 8.07], [10.15, 9.9, 8.76], [1.93, 12.68, 11.59], [7.87, 3.75, 6.24], [2.19, 2.52, 6.3], [14.14, 14.13, 5.45]], "Ge": [[2.69, 4.76, 1.29], [7.59, 12.24, 7.59], [8.01, 9.71, 1.14], [4.26, 1.68, 10.15], [6.17, 6.18, 10.94], [11.81, 10.81, 10.38], [3.39, 1.52, 2.71], [10.63, 6.31, 6.38], [7.28, 2.6, 11.9], [13.06, 0.29, 10.86], [10.18, 11.33, 14.0], [11.9, 2.62, 5.66], [2.06, 8.1, 5.53], [13.5, 5.53, 1.46], [9.84, 13.71, 4.81]], "Se": [[2.63, 0.38, 7.12], [1.99, 2.52, 1.06], [5.7, 6.57, 8.59], [1.14, 5.95, 14.12], [12.55, 3.42, 1.09], [4.36, 8.73, 5.61], [6.33, 9.83, 2.8], [6.7, 8.38, 11.67], [3.47, 13.51, 13.28], [8.59, 1.82, 13.74], [4.23, 11.19, 8.47], [13.87, 3.76, 9.97], [4.75, 3.27, 8.43], [1.23, 10.09, 6.52], [9.51, 7.97, 9.99], [9.8, 2.95, 7.54], [14.0, 10.05, 9.83], [8.02, 13.31, 3.12], [5.47, 1.12, 1.58], [10.56, 5.06, 4.44], [7.84, 11.29, 13.54], [8.89, 4.41, 1.51], [4.98, 5.02, 0.34], [4.97, 2.64, 12.27], [0.32, 2.17, 4.61], [7.87, 7.46, 0.51], [1.91, 7.37, 10.49], [8.88, 14.15, 6.91], [1.66, 6.09, 6.72], [11.48, 1.87, 11.73], [12.43, 0.57, 7.01], [10.17, 10.25, 1.92], [11.44, 13.07, 9.8], [2.42, 13.72, 3.55], [10.58, 1.45, 3.79], [11.01, 13.51, 0.16], [14.19, 11.26, 3.05], [3.29, 10.85, 1.86], [11.61, 6.84, 0.86], [7.69, 1.05, 10.12], [11.36, 11.92, 4.83], [7.65, 10.64, 5.82], [12.63, 6.72, 11.19], [14.04, 13.25, 12.66], [6.68, 5.81, 3.64], [12.37, 7.95, 6.64], [8.08, 4.8, 11.39], [8.35, 11.27, 9.6], [2.09, 1.71, 11.13], [8.5, 7.43, 6.53], [14.15, 5.9, 3.69]]}}, "density": {"method": "The volume that VASP's r²SCAN+rVV10 gave after the learned potential's quench.", "known_error": "It was about 4% under the measured density in 32 chalcogenide glasses and films.", "g_per_cm3": 4.45}, "thermal_conductivity": {"method": "Calculated by the harmonic theory of Allen and Feldman, in r²SCAN+rVV10 without spin, by our plane-wave PAW DFT code. That relaxed the cell's atoms again at its volume, to 0.003 eV/Å, and found its force constants by perturbation theory, at 300 eV and Γ. They were interpolated to 4×4×4 wavevectors, with the long-ranged forces of the Born charges. A mode's diffusivity sums its couplings to the others by the heat flux, and we gave that sum's delta function a Gaussian's standard deviation of 0.41 meV, which is four spacings of the lower half of the modes. The modes have Bose–Einstein statistics, and the structure is frozen at every temperature. Anharmonicity, the long free paths of sound waves, any electrons' heat and a film's interfaces are left out.", "known_error": "It usually reads low, and it failed its check on changes. For about 35 chalcogenide glasses and films at room temperature, it gave a median of about 0.75 of the measured value, and 0.6 to 1.15 for eight in ten. Most bulk selenides read about 0.7, as did Ge₂Sb₂Te₅, the best-measured film, while one laboratory's films and two Te-rich glasses mostly read high. It followed the changes among bulk Ge–Ga–Se glasses, but among like tellurides it did worse than assuming none. Other temperatures are unchecked, and many such glasses soften or crystallise below 600 K.", "at_300_k_w_per_m_k": 0.17, "along_x_y_and_z_at_300_k_w_per_m_k": [0.218, 0.161, 0.133], "by_temperature_w_per_m_k": {"100 K": 0.152, "150 K": 0.162, "200 K": 0.167, "250 K": 0.169, "300 K": 0.17, "400 K": 0.172, "500 K": 0.172, "600 K": 0.173}}, "dielectric_response": {"method": "Perturbation theory in r²SCAN+rVV10 by our DFT code, on one shifted k-point, with the ions' part from the harmonic modes at Γ. One soft mode can dominate that part in a cell.", "known_error": "These weren't checked against measurements, and defect levels in a quenched cell's gap can inflate them. In 99 chalcogenide cells the electronic constant was a median 6% above that of a method in VASP, and the static one 9%.", "electronic_dielectric_constant": 8.84, "static_dielectric_constant": 14.2, "mean_born_charges_e": {"As": 1.06, "Ge": 2.39, "Se": -1.41}}, "run_times": ["r²SCAN+rVV10 relaxation, perturbation theory with a field and Allen–Feldman sums in our DFT code (100 atoms): 1,069 s on 16 vCPUs (AMD EPYC)."]}